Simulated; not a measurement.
{"formula": "PbBPO5", "space_group": "P3_121", "property": "dielectric response", "method": {"name": "r²SCAN perturbation theory, at 0 K", "program": "dft", "known_error": "In our tests of r²SCAN on salts of Pb or Bi, without spin–orbit coupling, no electronic permittivity under 10 was compared with a measurement."}, "notes": ["The indices and the reflectance, at normal incidence, hold well below the gap and above the vibrations, and the polarisability is by Clausius and Mossotti's relation. A single permittivity is a mean over directions, and the single index and the reflectance follow from the mean electronic permittivity. The principal indices are listed lowest first, and the birefringence is their spread.", "Tensors have x along a and y in the plane of a and b, and a Born tensor is that of the atom at its site's listed position, with a row for each direction of the field. An element's sites are numbered in the structure's order.", "The listed frequencies are harmonic, at Γ and transverse, with each degenerate set given once, and a negative one is imaginary. Stability away from Γ wasn't calculated.", "The remaining notes are on the crystal's structure and ground state.", "The gap in r²SCAN is typically 20 to 30% too narrow, by our tests.", "With spin–orbit coupling a gap in r²SCAN is usually too narrow, so it needn't be nearer the real one than the gap without."], "values": {"static_permittivity": null, "electronic_permittivity": 3.44, "ionic_permittivity": null, "refractive_index": 1.85, "principal_refractive_indices": [1.841, 1.841, 1.878], "birefringence": 0.037, "reflectance_below_the_gap": 0.089, "electronic_polarisability_Å3_per_formula_unit": 10.2, "static_permittivity_tensor": null, "electronic_permittivity_tensor": [[3.39, 0, 0], [0, 3.39, 0], [0, 0, 3.53]], "born_charges_e": [{"site": "Pb", "mean": 3.48, "tensor": [[3.3, 0, 0], [0, 3.73, 0.33], [0, 0.37, 3.39]]}, {"site": "B", "mean": 2.61, "tensor": [[2.47, 0, 0], [0, 2.65, -0.23], [0, -0.14, 2.7]]}, {"site": "P", "mean": 3.74, "tensor": [[3.65, 0, 0], [0, 3.26, -0.24], [0, -0.29, 4.3]]}, {"site": "O1", "mean": -1.96, "tensor": [[-1.45, 0, 0], [0, -1.99, -0.35], [0, -0.24, -2.44]]}, {"site": "O2", "mean": -1.91, "tensor": [[-1.04, -0.26, -0.17], [-0.31, -2.52, -0.45], [-0.18, -0.45, -2.18]]}, {"site": "O3", "mean": -2.02, "tensor": [[-2.23, 0.49, 0.48], [0.42, -2.02, -0.28], [0.55, -0.3, -1.8]]}], "infrared_active_frequencies_cm-1": [-33, 53, 60, 72, 74, 89, 99, 112, 133, 147, 209, 251, 263, 338, 368, 389, 459, 506, 508, 534, 537, 560, 604, 647, 744, 822, 863, 866, 896, 946, 988, 1013, 1073, 1145, 1146, 1171], "permittivity_that_each_adds": null, "other_optical_frequencies_cm-1": [57, 212, 263, 354, 408, 522, 669, 931, 1038, 1081], "highest_polar_longitudinal_frequency_cm-1": 1225}, "structure": {"cell": {"a": 6.929, "c": 6.875}, "sites": [["Pb", "3a", 0.3897, 0, "1/3"], ["B", "3a", 0.902, 0, "1/3"], ["P", "3b", 0.4009, 0, "5/6"], ["O", "3b", 0.9564, 0, "5/6"], ["O", "6c", 0.1381, 0.5824, 0.3102], ["O", "6c", 0.1473, 0.3328, 0.0396]], "relaxed_in": "r²SCAN", "starting_structure": "a calculated one from the Materials Project"}, "ground_state": {"method": "r²SCAN", "program": "dft", "energy_above_hull_meV_per_atom": 0, "magnetic_order": "none"}, "notes_on_the_results": {"notes": ["The static permittivity is too unsure to count as a result. A vibration at Γ is imaginary, at 33i cm⁻¹, so in r²SCAN the crystal would distort, unless zero-point motion or heat holds it. The ions' response holds only at a minimum. Moving the atoms along the vibration at 33i cm⁻¹ would lower the space group to P3_1. From the electrons and the real vibrations alone, the static permittivity would be 23.0 in the plane of a and b and 17.0 along c, with a mean of 21.0. That leaves out a polar vibration that came out imaginary or at zero, so a real crystal's value may be far higher for a field along that vibration's dipole.", "The lowest optical vibration's kinetic energy is 82% O and 14% Pb, and the highest one's 53% O, 29% P and 18% B.", "By site, the lowest vibration's kinetic energy is 63% O1, 14% Pb and 12% O2."]}, "run_times": {"this_property": ["r²SCAN DFPT Γ-point phonons, permittivity and Born charges with their ground state (24 atoms, 48 k-points, further k-points of its own for the field's response): 48 s on 16 vCPUs (AMD EPYC)."]}}